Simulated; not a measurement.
{"material": "amorphous Hf₅₉Zr₄₁ oxynitride with 39% N", "family": "amorphous high-κ oxides", "design": {"base": "Hf", "second": "Zr", "second_percent": 41, "third": null, "third_percent": 0, "fourth": null, "fourth_percent": 0, "nitrogen": 39}, "nominal_atomic_percent": {"Hf": 22.07, "N": 24.41, "O": 38.18, "Zr": 15.33}, "method": "One cell of this glass, which learned potentials quenched from the melt and DFT then relaxed. One cell's values scatter about the glass's. Springs kept the hot anions from pairing. So fast a quench leaves more disorder than a real glass has, and the composition may really crystallise or unmix. VASP then calculated the cells in r²SCAN+rVV10 at one k-point, without spin. A learned potential proposes how the ions follow a strain or a field, and directions in which it slides are pinned. That can leave one cell's modulus a fifth too high. The moduli are Voigt's averages, an upper bound. Neighbours are counted within 1.32 times the cation's usual distance to its three nearest anions, and their means are over the cations. The mean bond length averages each kind of bond's median. The formation energy is from the elements' crystals and molecules, with no correction. The electrons' responses are plain r²SCAN's. The spectrum is of independent electrons on a finer mesh, with the empty bands raised by HSE06's shift. Tauc's line is fitted where α is 30,000 to 200,000 per cm, and no gap is given where it ends well below the cells' lowest transitions. The index is at 633 nm, from ε∞ in a finite field, with that spectrum's dispersion.", "check_against_measurements": {"summary": "Against measurements on dense films and bulk glasses of oxides and oxynitrides, this method's mean error, and its root-mean-square error in a change, were: density 1% low and 5% (45 cases); Young's modulus 18% low and 21% (29 cases); index 1% high and 3% (34 cases); dielectric constant κ 3% low and 37% (76 cases); Tauc gap 13% low and 23% (31 cases, and 1 with no value). Over amorphous materials of all sorts, they were 1% high and 2% for 50 bond lengths, and 1% high and 13% for 53 coordination numbers. No formation energy or thermal conductivity was compared.", "properties": {"density": {"bar": "met", "least_change_taken_as_resolved": "12%"}, "Young's modulus": {"bar": "missed, with an error in a change of 21% (23% among films), against a bar of 11% and 64% for predicting no change", "least_change_taken_as_resolved": "26%"}, "refractive index": {"bar": "missed, with an error in a change of 4.1% among films, against a bar of 3.5% and 19% for predicting no change", "least_change_taken_as_resolved": "7%"}, "dielectric constant κ": {"bar": "missed, with an error in a change of 37% (45% among films), against a bar of 15% and 90% for predicting no change", "least_change_taken_as_resolved": "57%"}, "Tauc gap": {"bar": "missed, with an error in a change of 23%, against a bar of 9% and 39% for predicting no change", "least_change_taken_as_resolved": "26%"}, "mean bond length": {"bar": "missed, with an error in a change of 2.7% among films, against a bar of 2% and 22% for predicting no change", "least_change_taken_as_resolved": "4%"}, "mean coordination number": {"bar": "missed, with an error in a change of 13% (15% among films), against a bar of 10% and 69% for predicting no change", "least_change_taken_as_resolved": "17%"}}}, "known_limit": "In the comparison with measurements, five of nine films with much La or Zr had a calculated κ of 1.6 to 1.8 times the measured one, though two of LaLuO₃ had a third too little. So a rise in κ that comes from adding either may not be real.", "atoms_in_the_cell": {"Hf": 22, "N": 24, "O": 38, "Zr": 15}, "density_g_per_cm3": 8.312, "youngs_modulus_gpa": 174.504, "mean_coordination": 6.162, "mean_bond_length_angstrom": 2.16, "formation_energy_ev_per_atom": -2.895, "bulk_modulus_gpa": 136.459, "shear_modulus_gpa": 67.802, "failures": [], "structure_from_the_learned_potential": {"cubic_cell_side_angstrom": 10.773, "positions_angstrom": {"Hf": [[7.109, 1.069, 0.317], [4.734, 4.751, 2.805], [1.226, 6.183, 3.295], [3.879, 7.768, 7.878], [1.94, 0.639, 8.386], [6.906, 9.978, 3.31], [8.911, 9.646, 5.895], [1.717, 3.171, 2.449], [4.229, 2.417, 7.482], [3.741, 8.024, 3.863], [4.296, 3.274, 10.536], [6.644, 2.207, 5.252], [1.507, 10.489, 4.782], [0.763, 7.461, 6.292], [9.323, 1.959, 7.82], [0.475, 8.484, 9.555], [10.407, 5.774, 0.539], [10.458, 8.885, 2.628], [6.61, 4.433, 7.496], [1.25, 0.07, 0.896], [4.267, 0.938, 2.881], [9.726, 1.412, 3.683]], "N": [[10.01, 6.768, 2.349], [0.39, 0.056, 2.873], [7.15, 7.188, 0.97], [8.568, 0.186, 7.376], [1.968, 9.878, 9.771], [8.011, 3.175, 6.699], [8.37, 2.251, 9.586], [3.298, 1.742, 9.321], [4.163, 7.7, 10.097], [8.427, 9.145, 2.244], [4.5, 8.261, 5.874], [7.34, 8.629, 6.897], [5.294, 3.626, 6.079], [5.969, 0.2, 1.847], [4.849, 5.169, 0.673], [8.222, 0.304, 4.528], [0.048, 3.452, 6.884], [4.312, 9.772, 8.142], [1.309, 5.011, 1.567], [2.212, 6.566, 7.53], [3.383, 10.023, 4.012], [10.606, 9.288, 0.531], [2.749, 1.105, 6.44], [2.688, 3.834, 7.007]], "O": [[9.04, 4.328, 1.082], [5.712, 0.389, 9.836], [2.372, 6.873, 4.94], [5.154, 6.178, 7.363], [6.805, 5.247, 2.878], [7.06, 8.268, 9.333], [2.787, 4.552, 9.856], [8.1, 8.008, 4.586], [10.689, 8.963, 4.87], [6.252, 2.867, 0.733], [2.666, 4.368, 4.095], [3.205, 10.772, 1.281], [5.716, 2.875, 3.413], [1.632, 8.105, 2.805], [10.229, 5.997, 7.398], [1.909, 9.29, 6.486], [8.332, 3.083, 4.094], [4.953, 5.942, 4.491], [5.749, 1.001, 6.956], [8.763, 1.753, 1.68], [3.666, 2.91, 1.785], [5.398, 3.505, 8.855], [0.238, 1.483, 9.048], [1.212, 6.776, 10.213], [5.518, 0.512, 4.533], [10.225, 8.54, 7.66], [5.821, 8.224, 3.545], [8.151, 10.422, 10.081], [7.751, 5.892, 6.38], [0.088, 1.072, 5.453], [9.491, 7.212, 9.935], [0.88, 2.039, 0.965], [0.194, 3.18, 3.848], [3.445, 6.422, 2.452], [7.38, 5.635, 9.019], [10.679, 4.343, 9.792], [2.438, 1.706, 3.814], [10.752, 5.983, 4.915]], "Zr": [[7.539, 3.481, 2.236], [3.639, 5.34, 5.972], [6.032, 6.555, 10.303], [8.416, 8.691, 0.222], [8.448, 7.136, 8.044], [4.097, 9.921, 10.186], [1.251, 4.786, 8.264], [6.893, 10.237, 8.288], [1.592, 2.747, 5.552], [3.004, 6.163, 0.399], [9.889, 2.707, 10.711], [6.342, 7.368, 5.548], [9.501, 4.559, 5.883], [7.972, 6.994, 2.77], [4.29, 10.351, 6.072]]}}, "structure_relaxed_by_dft": {"cubic_cell_side_angstrom": 10.762, "positions_angstrom": {"Hf": [[7.089, 1.076, 0.304], [4.715, 4.743, 2.828], [1.229, 6.183, 3.29], [3.884, 7.774, 7.885], [1.913, 0.622, 8.355], [6.894, 9.966, 3.287], [8.909, 9.633, 5.886], [1.708, 3.177, 2.443], [4.224, 2.426, 7.477], [3.748, 8.008, 3.856], [4.288, 3.254, 10.526], [6.646, 2.199, 5.245], [1.511, 10.48, 4.789], [0.765, 7.443, 6.278], [9.296, 1.966, 7.827], [0.493, 8.463, 9.519], [10.379, 5.771, 0.54], [10.463, 8.887, 2.631], [6.604, 4.434, 7.492], [1.246, 0.08, 0.868], [4.256, 0.955, 2.884], [9.716, 1.417, 3.666]], "N": [[10.028, 6.755, 2.361], [0.409, 0.064, 2.859], [7.223, 7.098, 0.942], [8.53, 0.204, 7.359], [1.981, 9.857, 9.75], [8.004, 3.176, 6.681], [8.334, 2.269, 9.588], [3.259, 1.743, 9.305], [4.174, 7.706, 10.094], [8.413, 9.092, 2.244], [4.486, 8.248, 5.87], [7.313, 8.64, 6.888], [5.293, 3.627, 6.076], [5.938, 0.184, 1.824], [4.828, 5.161, 0.692], [8.216, 0.299, 4.507], [0.051, 3.436, 6.891], [4.355, 9.77, 8.138], [1.316, 5.014, 1.553], [2.224, 6.554, 7.507], [3.384, 10.018, 4.018], [10.597, 9.262, 0.52], [2.758, 1.105, 6.418], [2.684, 3.832, 6.991]], "O": [[9.03, 4.326, 1.105], [5.686, 0.455, 9.812], [2.365, 6.885, 4.936], [5.152, 6.176, 7.364], [6.789, 5.238, 2.9], [7.049, 8.248, 9.326], [2.789, 4.545, 9.84], [8.125, 7.988, 4.599], [10.694, 8.958, 4.866], [6.232, 2.87, 0.735], [2.656, 4.369, 4.09], [3.193, 0.029, 1.277], [5.691, 2.864, 3.42], [1.639, 8.105, 2.798], [10.231, 5.993, 7.384], [1.902, 9.308, 6.532], [8.328, 3.067, 4.084], [4.933, 5.947, 4.491], [5.737, 1.011, 6.936], [8.741, 1.744, 1.677], [3.655, 2.898, 1.79], [5.376, 3.517, 8.85], [0.216, 1.44, 9.069], [1.21, 6.745, 10.176], [5.525, 0.504, 4.512], [10.199, 8.531, 7.634], [5.834, 8.205, 3.547], [8.121, 10.411, 10.069], [7.746, 5.885, 6.372], [0.077, 1.072, 5.426], [9.502, 7.214, 9.909], [0.861, 2.047, 0.985], [0.188, 3.204, 3.858], [3.426, 6.411, 2.46], [7.404, 5.616, 9.009], [10.652, 4.337, 9.79], [2.435, 1.71, 3.813], [10.747, 5.986, 4.917]], "Zr": [[7.51, 3.481, 2.237], [3.627, 5.357, 5.979], [6.042, 6.521, 10.294], [8.414, 8.679, 0.215], [8.457, 7.113, 8.033], [4.101, 9.929, 10.188], [1.26, 4.785, 8.286], [6.867, 10.238, 8.288], [1.598, 2.75, 5.537], [2.997, 6.158, 0.404], [9.863, 2.711, 10.718], [6.347, 7.352, 5.546], [9.507, 4.532, 5.848], [7.991, 6.968, 2.781], [4.302, 10.341, 6.062]]}}, "run_times": ["melt and quench on the learned potential PET-MAD-S 1.6 (with VASP's single points, to correct its pressure), 6 runs (96 to 99 atoms): 4,544 to 10,945 s each on 4 vCPUs (AMD EPYC).", "r²SCAN+rVV10 relaxation in VASP, 6 runs (96 to 99 atoms): 366 to 1,463 s each on 16 vCPUs (AMD EPYC, Intel Xeon).", "r²SCAN response to a field in VASP, 4 runs (96 to 99 atoms): 1,810 to 2,724 s each on 16 vCPUs (AMD EPYC).", "r²SCAN+rVV10 force constants in VASP, 4 runs (96 to 99 atoms): 843 to 1,056 s each on 16 vCPUs (AMD EPYC, Intel Xeon).", "r²SCAN+rVV10 elastic constants in VASP, 6 runs (96 to 99 atoms): 969 to 1,775 s each on 16 vCPUs (AMD EPYC, Intel Xeon).", "HSE06 levels in VASP, 4 runs (96 to 99 atoms): 244 to 352 s each on 16 vCPUs (AMD EPYC, Intel Xeon).", "r²SCAN optical spectrum in VASP, 4 runs (96 to 99 atoms): 443 to 992 s each on 16 vCPUs (AMD EPYC)."]}